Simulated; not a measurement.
{"formula": "Ba2BiF8", "space_group": "Imm2", "property": "phonon spectrum", "method": {"name": "harmonic phonons by finite displacements in r²SCAN", "program": "The DFT code for the forces and phonopy 4.13 for the interpolation, with our own scripts for the force constants and sums", "known_error": "In our tests of r²SCAN on magnetic insulators, mostly with a U, the highest optical frequency at Γ, without any longitudinal shift, was typically 1% from the measured one and at worst 35% (17 crystals), and the entropy, which lacks the spins' part, up to 22% too low (4)."}, "notes": ["The force constants are from frozen waves at 5 distinct wavevectors, on a superlattice that is at least 9 Å across. The softest waves were calculated again with more k-points.", "On a superlattice under 10 Å across the displacements may be off by 5% or more, since it has few of the long waves on which they rest.", "The sums over the modes are given whether or not the crystal survives to each temperature, and leave out anharmonicity, thermal expansion and the spins' part.", "An instability between the calculated wavevectors could be missed, as could a weak one to a uniform strain.", "The Debye temperature is that of a Debye spectrum with the same mean frequency, and can lie far from the usual one, which rests on the sound waves.", "The dispersion's lines are in the reciprocal axes of the conventional cell, and run from Γ up to the wave that doubles the primitive cell. A point with * is interpolated, which is least sure for the lowest branches, and can make a real mode imaginary. On a superlattice under 10 Å across, a low mode with * can be off by half or more, as one was in our test of HfVGe. Without the LO–TO splitting, its longitudinal modes may be too low at ζ = 0, and any interpolated point is less sure.", "Wavevectors q are in the reciprocal axes of the conventional cell. After ≡ comes the shortest equivalent one.", "The vibrations are calculated without spin–orbit coupling, which can shift them with such heavy atoms.", "The remaining notes are on the crystal's structure and ground state.", "r²SCAN can choose the wrong magnetic order, or give one to a crystal that really has none."], "caution": "Some of these results are doubtful; see the notes after them.", "structure": {"cell": {"a": 5.611, "b": 13.117, "c": 4.569}, "sites": [["Ba", "4d", 0, 0.3181, 0], ["Bi", "2a", 0, 0, 0.1258], ["F", "4c", 0.2411, 0, 0.4866], ["F", "4d", 0, 0.2041, 0.4823], ["F", "8e", 0.246, 0.1196, 0.9986]], "relaxed_in": "r²SCAN", "starting_structure": "a calculated one from the Alexandria database"}, "values": {"has_imaginary_modes": false, "highest_frequency_cm-1": 444, "optical_frequencies_at_gamma_cm-1": [71, 74, 75, 96, 106, 106, 110, 113, 128, 147, 150, 175, 175, 187, 200, 207, 216, 222, 233, 235, 238, 253, 270, 285, 343, 382, 386, 392, 392, 444], "frequencies_at_zone_boundary_cm-1": {"q = (1/2, 0, 1/2)": [21, 64, 69, 83, 87, 91, 106, 117, 122, 125, 140, 143, 152, 159, 166, 172, 174, 190, 194, 211, 224, 241, 248, 250, 288, 290, 293, 360, 367, 386, 403, 410, 418], "q = (0, 1/2, 1/2)": [27, 47, 67, 76, 89, 91, 92, 98, 113, 118, 126, 134, 139, 142, 157, 175, 180, 183, 189, 201, 231, 243, 256, 258, 265, 284, 313, 346, 375, 380, 384, 397, 437], "q = (0, 0, 1) ≡ (0, 1, 0)": [43, 47, 62, 62, 66, 68, 92, 93, 100, 107, 111, 136, 144, 161, 168, 185, 192, 203, 213, 223, 226, 228, 241, 251, 260, 275, 282, 348, 380, 387, 393, 413, 419], "q = (1/2, 1/2, 0)": [48, 50, 62, 69, 73, 84, 102, 117, 120, 127, 129, 134, 136, 167, 180, 190, 197, 206, 208, 215, 224, 232, 248, 257, 265, 267, 276, 357, 370, 391, 395, 417, 428]}, "dispersion_cm-1": {"(ζ, 0, 0)": {"ζ = 0": [0, 0, 0, 71, 74, 75, 96, 106, 106, 110, 113, 128, 147, 150, 175, 175, 187, 200, 207, 216, 222, 233, 235, 238, 253, 270, 285, 343, 382, 386, 392, 393, 444], "ζ = 1/2*": [45, 47, 65, 73, 74, 85, 98, 120, 122, 124, 132, 133, 135, 166, 179, 191, 198, 206, 212, 213, 219, 236, 253, 253, 263, 267, 276, 359, 368, 389, 396, 417, 429], "ζ = 1": [43, 47, 62, 62, 66, 68, 92, 93, 100, 107, 111, 136, 144, 161, 168, 185, 192, 203, 213, 223, 226, 228, 241, 251, 260, 275, 282, 348, 380, 387, 393, 413, 419]}, "(0, ζ, 0)": {"ζ = 0": [0, 0, 0, 71, 74, 75, 96, 106, 106, 110, 113, 128, 147, 150, 175, 175, 187, 200, 207, 216, 222, 233, 235, 238, 253, 270, 285, 343, 382, 386, 392, 393, 444], "ζ = 1/2*": [26, 33, 35, 68, 70, 83, 93, 98, 100, 103, 118, 140, 141, 154, 171, 184, 185, 206, 213, 222, 225, 231, 231, 242, 257, 272, 284, 346, 381, 387, 393, 399, 435], "ζ = 1": [43, 47, 62, 62, 66, 68, 92, 93, 100, 107, 111, 136, 144, 161, 168, 185, 192, 203, 213, 223, 226, 228, 241, 251, 260, 275, 282, 348, 380, 387, 393, 413, 419]}, "(0, 0, ζ)": {"ζ = 0": [0, 0, 0, 71, 74, 75, 96, 106, 106, 110, 113, 128, 147, 150, 175, 175, 187, 200, 207, 216, 222, 233, 235, 238, 253, 270, 285, 343, 382, 386, 392, 393, 444], "ζ = 1/2*": [32, 46, 58, 79, 91, 92, 92, 98, 113, 121, 124, 136, 139, 142, 156, 177, 180, 182, 189, 201, 231, 245, 257, 257, 261, 285, 313, 346, 375, 380, 383, 396, 437], "ζ = 1": [43, 47, 62, 62, 66, 68, 92, 93, 100, 107, 111, 136, 144, 161, 168, 185, 192, 203, 213, 223, 226, 228, 241, 251, 260, 275, 282, 348, 380, 387, 393, 413, 419]}}, "density_of_states": {"bin_width_cm-1": 25, "percent_of_modes": [1, 4, 7, 9, 11, 8, 5, 11, 7, 7, 7, 5, 1, 1, 5, 7, 4, 2]}, "mean_frequency_cm-1": 202, "mean_frequency_by_element_cm-1": {"Ba": 99, "Bi": 122, "F": 238}, "debye_temperature_of_the_mean_frequency_K": 387, "widest_gap_cm-1": 29, "branch_groups": [{"branches": 27, "range_cm-1": [0, 314], "kinetic_energy_percent": {"F": 68, "Ba": 22}}, {"branches": 6, "range_cm-1": [343, 444], "kinetic_energy_percent": {"F": 93}}], "zero_point_energy_meV_per_atom": 37.5, "vibrational_free_energy_meV_per_atom": {"50 K": 37, "100 K": 33, "200 K": 15, "298 K": -12, "600 K": -139, "1000 K": -366}, "vibrational_entropy_J_per_K_mol_atoms": {"50 K": 3.8, "100 K": 10.7, "200 K": 22.8, "298 K": 31.4, "600 K": 48.0, "1000 K": 60.5}, "isochoric_heat_capacity_J_per_K_mol_atoms": {"50 K": 6.5, "100 K": 13.8, "200 K": 20.4, "298 K": 22.6, "600 K": 24.3, "1000 K": 24.7}, "isochoric_specific_heat_at_298_K_J_per_g_K": 0.392, "mean_on_site_force_constant_N_per_m": {"Ba": 91, "Bi": 344, "F": 75}, "rms_displacement_along_one_axis_at_298_K_Å": {"Ba": 0.101, "Bi": 0.12, "F": 0.141}, "rms_displacement_along_one_axis_at_0_K_Å": {"Ba": 0.038, "Bi": 0.036, "F": 0.07}, "rms_displacement_by_axis_at_298_K_Å": {"Ba": {"a": 0.096, "b": 0.108, "c": 0.099}, "Bi": {"a": 0.083, "b": 0.104, "c": 0.159}, "F": {"a": 0.133, "b": 0.147, "c": 0.143}}}, "ground_state": {"method": "r²SCAN", "program": "dft", "energy_above_hull_meV_per_atom": 53, "magnetic_order": "ferromagnetic", "kind_of_order_is_decided_in_this_method": false}, "notes_on_the_results": {"notes": ["With so small a gap the electrons are smeared by 0.15 eV, as a metal's are, which can put some of them across it.", "The band gap in r²SCAN is too small for Born charges, so the LO–TO splitting is left out near Γ, and the top of each band of modes may be too low. So may the highest frequency, and any gap between the bands may be too wide or not be real.", "The zone's boundary is listed only where a wave doubles the cell. The softest mode there has 67% of its kinetic energy on Bi and 26% on F, and moves the atoms mostly along c.", "The forces are those of its calculated ferromagnetic order at 0 K.", "The remaining notes are on the crystal's structure and ground state.", "The magnetic order is undecided, since a rougher run with opposed spins, which are slight within the atomic spheres, ended near or below parallel spins and wasn't followed up.", "In r²SCAN, a gap as narrow as this crystal's is often half the real one, or less.", "By the formula's charges, its Bi has a partly filled s shell, so in the real crystal those ions may split into two valences, and have no moments. In our tests the lowest forms of BaBiO₃, SrBiO₃ and BiO₂ had two Bi sites and no moments."]}, "run_times": {"this_property": ["r²SCAN single point, 123 runs (spin-polarised): from 23 s (11 atoms, 384 k-points) to 3.2 min (22 atoms, 512 k-points) on 16 vCPUs, summing to 2.5 h.", "phonopy, phonon spectrum and thermal properties from given force constants (11 atoms): 2 s on 4 vCPUs (Intel Xeon).", "phonopy, phonon density of states from given force constants (11 atoms): 2 s on 4 vCPUs (Intel Xeon).", "phonopy, phonon dispersion from given force constants (11 atoms): 1 s on 4 vCPUs (Intel Xeon).", "Together these used 40 vCPU-hours."]}}